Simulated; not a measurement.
{"formula": "ZrTi4In", "space_group": "Cmmm", "property": "Bader charges", "method": {"name": "r²SCAN, with Bader's analysis of the density", "program": "our DFT code", "known_error": "In our tests on over 100 crystals, our DFT code's and VASP's mean charges of an element differed by 0.01 e in the median, and by about 0.3 e at most, in perchlorates, where our DFT code's match a calculation with all the electrons."}, "notes": ["Sites are numbered by element in the order of the structure's list, and are given only where an element's atoms differ by 0.05 e or more.", "A Bader charge is not an oxidation state: in a salt it's usually smaller, and in an alloy it also counts how the atoms share the space.", "Our own script averages the atoms' charges, and gives any maximum of the density on a bond between two like atoms of a non-metal or metalloid to those atoms.", "Electrons between the atoms, as in an electride, count as an atom's unless the density has a maximum there.", "The remaining notes are on the crystal's structure and ground state.", "r²SCAN can give a metal moments that are too large, or that the real one lacks, and can choose the wrong order."], "structure": {"cell": {"a": 4.355, "b": 12.298, "c": 4.246}, "sites": [["Zr", "2a", 0, 0, 0], ["Ti", "4i", 0, 0.3221, 0], ["Ti", "4j", 0, 0.1723, 0.5], ["In", "2c", 0.5, 0, 0.5]], "relaxed_in": "r²SCAN", "starting_structure": "a calculated one from the Alexandria database"}, "values": {"mean_charges_e": {"Zr": 0.46, "Ti": 0.26, "In": -1.51}, "charges_of_unlike_sites_e": {"Ti1": 0.18, "Ti2": 0.34}, "mean_basin_volumes_Å3": {"Zr": 19.8, "Ti": 16.5, "In": 27.8}}, "ground_state": {"method": "r²SCAN", "program": "our DFT code", "energy_above_hull_meV_per_atom": 35, "magnetic_order": "antiferromagnetic"}, "run_times": {"this_property": ["Our DFT code, r²SCAN single point with Bader charges (6 atoms, 768 k-points, spin-polarised): 3.9 min on 4 vCPUs (AMD EPYC)."]}}